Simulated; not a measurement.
{"material": "V(110) on Al-ended Ti₂AlC(0001) (211 MAX structure)", "family": "metal films on conducting carbides and nitrides", "design": {"metal": "V(110)", "substrate": "Ti2AlC(0001):Al"}, "interface": "V(110) on Al-ended Ti₂AlC(0001) (211 MAX structure)", "metal_structure": "bcc", "model": "A clean film on a clean face, at 0 K. It is strained to a common cell with at least six of its atoms to a layer, and never to a smaller one or a multiple of that, even where the two lattices match, so it usually meets the face at many different sites. The work of adhesion is the work to part them, or twice the metal's surface energy if that is less. The contact angle follows from it by the Young–Dupré equation.", "method": "r²SCAN+rVV10 with PAW at 450 eV, in the DFT code. The learned potential PET-MAD searched for the face's reconstruction and the film's placing, and DFT relaxed the lowest that it found, with the ceramic's lower half held and the film's outer layers rigid. There is no dipole correction. Each material's crystal and surface energy, and an insulator's band edges, were calculated once beforehand, and aren't among this design's timed runs.", "check_against_measurements": {"summary": "The work of adhesion was compared with published wetting, mostly read at second hand (Samsonov 1980, Xiao 1996, Nicholas 1998, Frage 2002, and others). Nearly all is of liquid drops, whose works were divided by 0.78, the median ratio of the liquids' measured tensions to the calculated surface energies. Only six pairs on these crystals were scored, too few for a verdict. Changes between Ag, Cu, Co and Ni on TiN were 0.89 J/m² off, against 1.68 for predicting none. The one change of substrate was 2.7 J/m² off, against a single doubtful angle for Co on ZrN, so the least change is supported only for a change of metal. On TiN and TiC, Ag, Cu, Co and Sn came out 0.5 to 1.2 J/m² too high. Pairs that reacted in the laboratory or were disputed were left out, though some are allowed here, such as Co on TiC. The angle was not scored, and the height is unchecked. Those six are all on the rock salt structure. Two that were found later, Cu on Mo₂C and Ag on Ti₂SnC, were missed by 0.1 and 0.2 J/m². The second was calculated to wet fully, so its value is just twice silver's surface energy. The other structures are unchecked, as are films of Sb, Bi and compounds.", "properties": {"work of adhesion": {"bar": "missed, with an error in a change of 1.30 J/m² where at most 0.45 was allowed, on 4 independent changes where 8 were needed", "least_change_taken_as_resolved": "1.5 J/m²"}}}, "known_limit": "The work to part is the strained film's, while the metal's surface energy is the unstrained one. The contact angle, the cap on the work of adhesion and any interface energy therefore mix the two, and may be biased where the strain changes the film's area by over 5%, as it does in this cell. The size of that bias wasn't calculated.", "warnings": ["This face's ending names its highest atoms, or an ionic crystal's highest cation, which needn't make up its whole outer plane."], "work_of_adhesion_J_per_m2": 3.9, "work_to_part_J_per_m2": 3.9, "work_to_part_before_sides_relax_J_per_m2": 4.47, "work_to_part_by_PET_MAD_J_per_m2": 3.71, "given_back_as_sides_relax_J_per_m2": {"film": 0.16, "ceramic": 0.4}, "contact_angle_degrees": 70, "metal_surface_energy_J_per_m2": 2.92, "ceramic_surface_energy_mean_of_both_faces_J_per_m2": 2.33, "first_layer_above_highest_ceramic_atom_angstrom": 2.11, "first_layer_to_nearest_ceramic_atom": {"V–Al": {"least_angstrom": 2.56, "mean_angstrom": 2.66, "film_atoms": 6, "film_atoms_near_the_least": 6, "near_means_within_angstrom": 0.35}, "V–Ti": {"least_angstrom": 4.4, "mean_angstrom": 4.52, "film_atoms": 6, "film_atoms_near_the_least": 6, "near_means_within_angstrom": 0.35}, "V–C": {"least_angstrom": 5.52, "mean_angstrom": 5.7, "film_atoms": 6, "film_atoms_near_the_least": 6, "near_means_within_angstrom": 0.35}}, "in_the_top_angstrom_of_a_cell_of_the_bare_face": "1 Al", "area_angstrom2": 40.3, "film_principal_strains": [0.0459, 0.0247], "angle_as_laid_between_film_shortest_in_plane_bond_and_face_shortest_repeat_degrees": 19.1, "k_mesh": [5, 3, 1], "crystals": ["Ti₂AlC is indexed in P63/mmc, with a = 3.049 Å, c = 13.687 Å, as DFT relaxed it. It started from the Materials Project's entry mp-12990, which PET-MAD relaxed first."], "structure_relaxed_by_PET_MAD": {"cell_angstrom": [[4.574, -2.641, 0.0], [1.525, 7.923, 0.0], [0.0, 0.0, 30.765]], "elements": ["Al", "Al", "Al", "Al", "Al", "Ti", "Ti", "Ti", "Ti", "Ti", "C", "C", "C", "C", "C", "Ti", "Ti", "Ti", "Ti", "Ti", "Al", "Al", "Al", "Al", "Al", "Ti", "Ti", "Ti", "Ti", "Ti", "C", "C", "C", "C", "C", "Ti", "Ti", "Ti", "Ti", "Ti", "V", "V", "V", "V", "V", "V", "V", "V", "V", "V", "V", "V", "V", "V", "V", "V", "V", "V", "V", "V", "V", "V", "V", "V"], "positions_angstrom": [[5.165, 0.572, 16.957], [2.818, -1.07, 16.927], [0.602, 0.439, 16.921], [3.338, 3.858, 16.963], [1.417, 5.82, 16.938], [1.558, 4.374, 14.609], [4.546, -0.873, 14.588], [3.034, 1.744, 14.745], [4.627, 4.439, 14.65], [2.999, 7.028, 14.579], [3.062, 5.269, 13.465], [1.542, 2.623, 13.491], [4.565, 2.634, 13.534], [4.568, -2.635, 13.432], [3.03, 0.018, 13.488], [4.57, 0.888, 12.356], [3.041, -1.753, 12.318], [1.53, 0.888, 12.33], [3.063, 3.502, 12.352], [1.509, 6.144, 12.328], [1.525, 4.401, 10.059], [4.574, -0.88, 10.059], [3.049, 1.761, 10.059], [4.574, 4.401, 10.059], [1.525, -0.88, 10.059], [4.573, 0.88, 7.792], [4.573, 6.161, 7.792], [1.524, 0.88, 7.792], [3.049, 3.52, 7.792], [1.524, 6.161, 7.792], [3.049, 5.281, 6.618], [1.524, 2.641, 6.618], [4.574, 2.641, 6.618], [6.098, 5.281, 6.618], [3.049, -0.0, 6.618], [1.524, 4.401, 5.5], [4.574, -0.88, 5.5], [3.049, 1.761, 5.5], [4.574, 4.401, 5.5], [3.049, 7.042, 5.5], [5.012, 4.973, 18.939], [4.448, 2.427, 19.047], [5.673, 7.519, 19.139], [7.392, 3.804, 19.061], [6.707, 1.158, 19.166], [8.1, 6.447, 18.994], [6.489, 5.699, 21.065], [5.957, 3.09, 21.076], [5.464, 0.425, 21.104], [4.184, 7.019, 21.065], [3.694, 4.407, 21.075], [3.157, 1.738, 21.068], [5.082, 5.054, 23.16], [4.573, 2.413, 23.16], [5.59, 7.695, 23.16], [7.369, 3.733, 23.16], [6.86, 1.092, 23.16], [7.877, 6.374, 23.16], [6.479, 5.714, 25.264], [5.971, 3.073, 25.264], [5.463, 0.432, 25.264], [4.192, 7.034, 25.264], [3.684, 4.394, 25.264], [3.176, 1.753, 25.264]]}, "structure_relaxed_by_DFT": {"cell_angstrom": [[4.574, -2.641, 0.0], [1.525, 7.923, 0.0], [0.0, 0.0, 30.765]], "elements": ["Al", "Al", "Al", "Al", "Al", "Ti", "Ti", "Ti", "Ti", "Ti", "C", "C", "C", "C", "C", "Ti", "Ti", "Ti", "Ti", "Ti", "Al", "Al", "Al", "Al", "Al", "Ti", "Ti", "Ti", "Ti", "Ti", "C", "C", "C", "C", "C", "Ti", "Ti", "Ti", "Ti", "Ti", "V", "V", "V", "V", "V", "V", "V", "V", "V", "V", "V", "V", "V", "V", "V", "V", "V", "V", "V", "V", "V", "V", "V", "V"], "positions_angstrom": [[5.238, 0.505, 16.926], [2.842, -1.092, 16.911], [0.61, 0.397, 16.915], [3.31, 4.142, 16.958], [1.237, 5.851, 16.893], [1.558, 4.394, 14.6], [4.562, -0.867, 14.595], [3.054, 1.774, 14.757], [4.632, 4.452, 14.624], [3.006, 7.028, 14.594], [3.065, 5.282, 13.458], [1.548, 2.637, 13.493], [4.573, 2.644, 13.524], [4.581, -2.62, 13.429], [3.04, 0.029, 13.505], [4.57, 0.898, 12.355], [3.046, -1.737, 12.319], [1.548, 0.899, 12.34], [3.072, 3.512, 12.35], [1.516, 6.158, 12.322], [1.525, 4.401, 10.059], [4.574, -0.88, 10.059], [3.049, 1.761, 10.059], [4.574, 4.401, 10.059], [1.525, -0.88, 10.059], [4.573, 0.88, 7.792], [4.573, 6.161, 7.792], [1.524, 0.88, 7.792], [3.049, 3.52, 7.792], [1.524, 6.161, 7.792], [3.049, 5.281, 6.618], [1.524, 2.641, 6.618], [4.574, 2.641, 6.618], [6.098, 5.281, 6.618], [3.049, -0.0, 6.618], [1.524, 4.401, 5.5], [4.574, -0.88, 5.5], [3.049, 1.761, 5.5], [4.574, 4.401, 5.5], [3.049, 7.042, 5.5], [4.991, 4.944, 18.979], [4.365, 2.377, 19.037], [5.664, 7.513, 19.141], [7.365, 3.732, 19.024], [6.665, 1.114, 19.18], [8.04, 6.35, 19.063], [6.464, 5.654, 21.019], [5.937, 3.042, 21.02], [5.434, 0.374, 21.077], [4.153, 6.968, 21.028], [3.665, 4.363, 21.032], [3.14, 1.698, 21.023], [5.065, 5.012, 23.038], [4.557, 2.371, 23.038], [5.573, 7.653, 23.038], [7.352, 3.692, 23.038], [6.844, 1.051, 23.038], [7.86, 6.332, 23.038], [6.462, 5.672, 25.142], [5.954, 3.031, 25.142], [5.446, 0.39, 25.142], [4.175, 6.993, 25.142], [3.667, 4.352, 25.142], [3.159, 1.711, 25.142]]}, "run_times": ["search of a film's placings with PET-MAD (64 atoms): 36 s on 16 vCPUs (Intel Xeon).", "r²SCAN+rVV10 relaxation of a slab, 5 runs (24 to 64 atoms): 30 to 371 s each on 16 vCPUs (AMD EPYC, Intel Xeon)."]}